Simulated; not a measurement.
{"formula": "YIr2Si2", "space_group": "I4/mmm", "property": "electron–phonon coupling and superconductivity", "method": {"name": "Harmonic phonons and their coupling to the electrons by linear response in PBEsol, with spin–orbit coupling, and then the isotropic Eliashberg equations, with an assumed μ* of 0.13, the conventional value (arXiv:cond-mat/9604124), which we take at the phonons' root mean square energy", "program": "dft", "known_error": "In our tests on 11 heavy superconductors it gave 0.4 to 3.4 times the measured transition temperatures, and typically 0.8 times."}, "notes": ["The mesh of phonons stands for a supercell 11 Å wide. The electrons' smearing of 0.4 eV, with which the phonons were calculated, can hide a weak charge-density wave. For the sums over the Fermi surface, the phonons and their coupling were interpolated onto a much denser mesh.", "A transition temperature of zero means that none was found down to 0.1 K.", "It's in PBEsol since we don't run r²SCAN's linear response with spin–orbit coupling."], "caution": "Some of these results are doubtful; see the notes after them.", "values": {"electron_phonon_coupling_lambda": 0.32, "lambda_by_the_element_that_moves": {"Y": 0.09, "Ir": 0.15, "Si": 0.09}, "three_lowest_branches_share_of_lambda_percent": 27, "most_strongly_coupled_share_of_the_zone_that_gives_half_of_lambda_percent": 35, "superconducting_temperature_K": 0.0, "superconducting_temperature_at_other_mu_star_K": {"0.10": 0.2, "0.16": 0}, "superconducting_temperature_anisotropic_K": 0.0, "sommerfeld_coefficient_with_phonon_enhancement_mJ_per_K2_per_mol_of_formula_units": 6.6, "states_of_both_spins_at_fermi_level_per_eV_per_atom": 0.42, "plasma_energy_eV": 4.3, "root_mean_square_fermi_speed_1e6_m_per_s": 0.52, "coupling_weighted_logarithmic_mean_phonon_energy_meV": 20, "coupling_weighted_root_mean_square_phonon_energy_meV": 29, "lambda_times_mean_square_phonon_energy_meV2": 270, "phonon_energy_below_which_half_of_lambda_lies_meV": 17, "highest_phonon_energy_meV": 62}, "measured": ["Measured on YIr2Si2 (P4/nmm): Sommerfeld coefficient 1.6 mJ/(K² mol of atoms) (from the heat capacity, on a polycrystal).", "Measured on YIr2Si2 (P4/nmm): superconducting temperature 2.52 K (by heat capacity, on a polycrystal)."], "structure": {"cell": {"a": 4.061, "c": 9.936}, "sites": [["Y", "2a", 0, 0, 0], ["Ir", "4d", 0, 0.5, 0.25], ["Si", "4e", 0, 0, 0.3778]], "relaxed_in": "r²SCAN", "starting_structure": "a calculated one from the Materials Project"}, "ground_state": {"method": "r²SCAN", "program": "dft", "energy_above_hull_meV_per_atom": 0, "magnetic_order": "none"}, "notes_on_the_results": {"notes": ["The values aren't for the structure given, but for the one to which it relaxes again in PBEsol without spin–orbit coupling, where its volume is 1.5% smaller.", "The density of states is averaged over much less than 0.1 eV, and a mean over that range differs from it.", "With an eighth of the points on the mesh for the Fermi surface, λ comes out within 1%. The full mesh's density of states is within 3% of the converged one. The phonons' own mesh wasn't refined. At q = (0.5, 0, 0.5) in the reciprocal axes of the cell that is given, where a distortion would double the primitive cell, the phonons are merely interpolated, so an instability there could be missed.", "The Fermi level lies on a narrow peak, where the density of states is 25% above its mean over about 0.2 eV either way. The smeared phonons don't feel that peak, and scattering would wash it out, so λ may be too high.", "The remaining notes are on the crystal's structure and ground state.", "Learned potentials relaxed some other structures of this formula and put them higher, and DFT didn't calculate them, so one may still be lower."]}, "run_times": {"this_property": ["PBEsol single point, 2 runs (5 atoms): 4 s (128 k-points) and 6 s (1,125 k-points) on 4 vCPUs (AMD EPYC).", "PBEsol relaxation (5 atoms, 512 k-points, 5 steps): 8 s on 4 vCPUs (AMD EPYC).", "PBEsol+SOC DFPT electron–phonon coupling with its ground state, Boltzmann resistivity and Eliashberg equations (5 atoms, 432 k-points, 16-point q-mesh, 8,192-point fine k- and q-mesh): 1.8 h on 60 vCPUs (Intel Xeon).", "Together these used 107 vCPU-hours."]}}